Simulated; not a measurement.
{"material": "amorphous Si₅₈Ca₂₃B₁₂Al₇ oxide", "family": "silicate glasses and oxynitrides", "design": {"base": "Si", "second": "Ca", "second_percent": 23, "third": "Al", "third_percent": 7, "fourth": "B", "fourth_percent": 12, "nitrogen": 0}, "nominal_atomic_percent": {"Al": 2.62, "B": 4.49, "Ca": 8.6, "O": 62.62, "Si": 21.68}, "method": "One cell of this glass, which learned potentials quenched from the melt and DFT then relaxed. One cell's values scatter about the glass's. Springs kept the hot anions from pairing. So fast a quench leaves more disorder than a real glass has, and the composition may really crystallise or unmix. VASP then calculated the cells in r²SCAN+rVV10 at one k-point, without spin. A cell counts as relaxed if no force is over 0.15 eV/Å. A learned potential proposes how the ions follow a strain or a field, and directions in which it slides are pinned. That can leave one cell's modulus a fifth too high. The moduli are Voigt's averages, an upper bound. Neighbours are counted within 1.32 times the cation's usual distance to its three nearest anions, and their means are over the cations. The mean bond length averages each kind of bond's median. The formation energy is from the elements' crystals and molecules, whose runs had their own cutoff and k-meshes, with no correction. The electrons' responses are plain r²SCAN's. The spectrum is of independent electrons on a finer mesh, with the empty bands raised by HSE06's shift. Tauc's line is fitted where α is 30,000 to 200,000 per cm, and no gap is given where it ends well below the cells' lowest transitions. The index is at 633 nm, from ε∞ in a finite field, with that spectrum's dispersion.", "check_against_measurements": {"summary": "Against measurements on dense films and bulk glasses of oxides and oxynitrides, this method's mean error, and its root-mean-square error in a change, were: density 1% low and 5% (45 cases); Young's modulus 18% low and 21% (29 cases); index 1% high and 3% (34 cases); dielectric constant κ 3% low and 37% (76 cases); Tauc gap 13% low and 23% (31 cases, and 1 with no value). Over amorphous materials of all sorts, they were 1% high and 2% for 50 bond lengths, and 1% high and 13% for 53 coordination numbers. No formation energy or thermal conductivity was compared.", "properties": {"density": {"bar": "met", "least_change_taken_as_resolved": "12%"}, "Young's modulus": {"bar": "missed, with an error in a change of 21% (23% among films), against a bar of 11% and 64% for predicting no change", "least_change_taken_as_resolved": "26%"}, "refractive index": {"bar": "missed, with an error in a change of 4.1% among films, against a bar of 3.5% and 19% for predicting no change", "least_change_taken_as_resolved": "7%"}, "dielectric constant κ": {"bar": "missed, with an error in a change of 37% (45% among films), against a bar of 15% and 90% for predicting no change", "least_change_taken_as_resolved": "57%"}, "Tauc gap": {"bar": "missed, with an error in a change of 23%, against a bar of 9% and 39% for predicting no change", "least_change_taken_as_resolved": "26%"}, "mean bond length": {"bar": "missed, with an error in a change of 2.7% among films, against a bar of 2% and 22% for predicting no change", "least_change_taken_as_resolved": "4%"}, "mean coordination number": {"bar": "missed, with an error in a change of 13% (15% among films), against a bar of 10% and 69% for predicting no change", "least_change_taken_as_resolved": "17%"}}}, "atoms_in_the_cell": {"Al": 3, "B": 5, "Ca": 8, "O": 64, "Si": 22}, "density_g_per_cm3": 2.583, "youngs_modulus_gpa": 55.582, "mean_coordination": 4.395, "mean_bond_length_angstrom": 1.862, "formation_energy_ev_per_atom": -3.034, "bulk_modulus_gpa": 46.07, "shear_modulus_gpa": 21.396, "failures": [], "structure_from_the_learned_potential": {"cubic_cell_side_angstrom": 11.088, "positions_angstrom": {"Al": [[5.684, 10.025, 3.944], [3.312, 4.458, 3.313], [2.05, 0.928, 1.937]], "B": [[8.739, 0.461, 7.537], [5.447, 3.017, 7.497], [3.65, 2.674, 5.703], [7.903, 6.068, 9.126], [3.875, 0.833, 3.439]], "Ca": [[9.94, 7.652, 10.757], [5.559, 2.214, 0.899], [1.106, 4.725, 5.612], [6.905, 1.726, 5.332], [7.176, 8.587, 6.54], [2.697, 6.81, 8.441], [8.503, 3.119, 8.524], [6.157, 0.06, 9.121]], "O": [[7.214, 4.557, 1.676], [4.939, 4.789, 2.988], [2.287, 4.316, 10.213], [6.469, 2.177, 7.812], [3.832, 1.325, 2.187], [2.415, 10.862, 9.742], [7.961, 6.561, 7.704], [0.274, 3.619, 0.637], [3.193, 8.318, 4.088], [1.024, 8.859, 10.696], [9.615, 1.369, 6.98], [5.295, 9.061, 5.348], [7.874, 10.733, 6.983], [0.646, 0.341, 5.704], [10.861, 8.75, 1.733], [4.907, 4.006, 8.264], [5.735, 6.84, 1.426], [7.519, 8.876, 1.245], [2.548, 0.57, 3.874], [9.424, 0.923, 4.497], [10.305, 1.369, 10.867], [0.623, 7.715, 4.016], [1.768, 8.778, 8.183], [2.101, 7.673, 1.819], [8.934, 4.5, 3.605], [9.18, 10.022, 10.82], [8.822, 6.558, 5.32], [2.997, 1.579, 6.214], [7.088, 2.47, 3.261], [5.147, 4.121, 10.938], [0.516, 6.527, 9.49], [2.102, 4.679, 7.588], [1.994, 10.341, 1.553], [11.069, 2.919, 5.379], [5.279, 9.35, 2.413], [2.137, 2.178, 8.772], [5.007, 6.433, 9.394], [5.374, 8.685, 10.854], [9.123, 2.764, 1.606], [9.691, 9.383, 4.053], [10.398, 5.688, 7.159], [7.466, 7.194, 9.942], [8.813, 10.993, 2.135], [0.013, 3.87, 8.884], [4.493, 1.312, 10.012], [9.246, 5.635, 9.552], [3.582, 7.388, 6.546], [6.946, 0.315, 0.241], [6.973, 6.323, 3.575], [6.02, 8.858, 8.412], [8.287, 4.135, 6.571], [3.095, 3.423, 4.72], [10.996, 10.545, 9.054], [2.292, 5.8, 3.804], [2.606, 3.905, 1.847], [8.671, 0.688, 8.959], [2.933, 10.048, 5.968], [7.101, 4.874, 9.27], [2.239, 1.905, 0.249], [4.938, 2.908, 6.175], [7.344, 10.449, 4.269], [0.416, 1.511, 2.177], [4.953, 0.532, 4.182], [9.442, 6.986, 2.838]], "Si": [[5.485, 4.812, 9.579], [1.684, 3.73, 8.783], [3.714, 8.634, 5.62], [8.535, 6.049, 3.808], [10.545, 1.47, 5.586], [6.133, 5.59, 2.356], [5.922, 8.44, 1.283], [2.12, 7.349, 3.429], [1.892, 3.565, 0.5], [5.949, 7.793, 9.598], [10.419, 8.228, 3.212], [8.089, 3.498, 2.601], [8.811, 5.614, 6.66], [10.688, 5.474, 8.78], [2.918, 1.284, 9.9], [2.248, 0.322, 5.509], [1.338, 8.972, 1.187], [10.571, 2.279, 1.13], [9.866, 0.137, 9.951], [1.34, 9.738, 9.304], [8.003, 10.395, 0.863], [8.828, 10.727, 3.723]]}}, "structure_relaxed_by_dft": {"cubic_cell_side_angstrom": 11.047, "positions_angstrom": {"Al": [[5.662, 10.023, 3.948], [3.328, 4.425, 3.279], [2.042, 0.931, 1.955]], "B": [[8.704, 0.459, 7.514], [5.419, 3.001, 7.502], [3.644, 2.679, 5.694], [7.86, 6.031, 9.098], [3.858, 0.849, 3.463]], "Ca": [[9.854, 7.584, 10.778], [5.533, 2.18, 0.918], [1.114, 4.748, 5.547], [6.904, 1.829, 5.279], [7.167, 8.55, 6.505], [2.684, 6.749, 8.403], [8.482, 3.105, 8.517], [6.124, 0.042, 9.084]], "O": [[7.251, 4.635, 1.619], [4.959, 4.716, 2.939], [2.308, 4.265, 10.132], [6.451, 2.165, 7.804], [3.81, 1.353, 2.216], [2.418, 10.763, 9.68], [7.925, 6.531, 7.681], [0.287, 3.604, 0.606], [3.155, 8.336, 4.071], [0.972, 8.827, 10.646], [9.559, 1.396, 6.961], [5.281, 9.018, 5.324], [7.867, 10.667, 6.955], [0.636, 0.345, 5.725], [10.822, 8.75, 1.747], [4.844, 3.956, 8.293], [5.654, 6.853, 1.438], [7.491, 8.842, 1.271], [2.531, 0.552, 3.888], [9.402, 0.959, 4.475], [10.307, 1.329, 10.835], [0.613, 7.64, 4.005], [1.708, 8.688, 8.114], [2.09, 7.651, 1.793], [8.905, 4.482, 3.58], [9.151, 9.959, 10.771], [8.796, 6.535, 5.298], [2.993, 1.585, 6.215], [7.036, 2.491, 3.164], [5.126, 4.116, 10.964], [0.525, 6.471, 9.495], [2.095, 4.622, 7.517], [1.997, 10.318, 1.529], [0.005, 2.935, 5.379], [5.241, 9.385, 2.403], [2.114, 2.115, 8.725], [4.972, 6.408, 9.387], [5.361, 8.694, 10.807], [9.087, 2.77, 1.539], [9.667, 9.363, 4.075], [10.359, 5.659, 7.143], [7.436, 7.161, 9.927], [8.824, 10.957, 2.123], [0.012, 3.823, 8.843], [4.48, 1.292, 9.978], [9.203, 5.579, 9.52], [3.559, 7.319, 6.5], [6.93, 0.311, 0.244], [6.93, 6.311, 3.564], [5.991, 8.81, 8.358], [8.238, 4.105, 6.535], [3.1, 3.403, 4.686], [10.952, 10.508, 8.973], [2.341, 5.786, 3.768], [2.603, 3.891, 1.821], [8.63, 0.688, 8.938], [2.944, 10.015, 5.999], [7.05, 4.843, 9.236], [2.232, 1.867, 0.243], [4.927, 2.927, 6.171], [7.319, 10.448, 4.241], [0.421, 1.537, 2.202], [4.94, 0.57, 4.212], [9.388, 6.98, 2.812]], "Si": [[5.442, 4.785, 9.584], [1.679, 3.672, 8.714], [3.701, 8.594, 5.609], [8.493, 6.032, 3.785], [10.51, 1.489, 5.585], [6.109, 5.589, 2.319], [5.88, 8.45, 1.288], [2.121, 7.329, 3.404], [1.906, 3.535, 0.471], [5.923, 7.77, 9.565], [10.377, 8.206, 3.216], [8.065, 3.517, 2.532], [8.775, 5.585, 6.634], [10.655, 5.432, 8.763], [2.903, 1.231, 9.858], [2.238, 0.32, 5.527], [1.325, 8.955, 1.168], [10.546, 2.269, 1.118], [9.836, 0.121, 9.905], [1.311, 9.666, 9.236], [7.992, 10.354, 0.868], [8.812, 10.708, 3.718]]}}, "run_times": ["melt and quench on the learned potential PET-MAD-S 1.6 (with VASP's single points, to correct its pressure), 6 runs (99 to 104 atoms): 6,591 to 7,510 s each on 4 vCPUs (AMD EPYC).", "r²SCAN+rVV10 relaxation in VASP, 6 runs (99 to 104 atoms): 354 to 1,878 s each on 16 vCPUs (AMD EPYC, Intel Xeon).", "r²SCAN response to a field in VASP, 4 runs (99 to 104 atoms): 1,113 to 4,263 s each on 16 vCPUs (AMD EPYC, Intel Xeon).", "r²SCAN+rVV10 force constants in VASP, 4 runs (99 to 104 atoms): 645 to 922 s each on 16 vCPUs (AMD EPYC).", "r²SCAN+rVV10 elastic constants in VASP, 6 runs (99 to 104 atoms): 843 to 1,816 s each on 16 vCPUs (AMD EPYC, Intel Xeon).", "HSE06 levels in VASP, 4 runs (99 to 104 atoms): 145 to 244 s each on 16 vCPUs (AMD EPYC, Intel Xeon).", "r²SCAN optical spectrum in VASP, 4 runs (99 to 104 atoms): 596 to 1,289 s each on 16 vCPUs (AMD EPYC, Intel Xeon).", "r²SCAN response to a field in VASP (again, by damped steps, as the Born charges had missed their sum rule) (104 atoms): 2,692 s on 16 vCPUs (AMD EPYC)."]}